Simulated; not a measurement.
{"formula": "As2Te3", "space_group": "P2_1/m", "property": "one free layer's structure and bands, and the energy to peel it off the crystal", "method": {"name": "r²SCAN+rVV10, with HSE06 for the gap that is marked so", "program": "dft", "known_error": "In our tests its exfoliation energies lay within the wide scatter of measurements for three crystals and 35% under the one measurement for a fourth, the gaps of 11 monolayers were on average a fifth narrower than tunnelling spectra give on a substrate (which itself narrows them), and the ionisation energies of three dichalcogenides were within 0.15 eV of the usual values on a substrate, so that with the narrow gaps their affinities came out 0.4 to 0.6 eV too large, while wide-gap BN's ionisation energy was 1.5 eV too small. Those tests were all without HSE06."}, "notes": ["Here k is in the reciprocal vectors of the layer's cell.", "The layer's other figures leave out spin–orbit coupling.", "The shortest contact between the crystal's layers is Te–Te.", "The layer was relaxed with about 14 Å of vacuum between its images, keeping its symmetry, and wasn't tested for distortions or unstable vibrations. Its cell is converged to about 0.3% by its stress, with any steps made between relaxations in fixed cells.", "The space group and the ground state are the bulk crystal's, as are the sizes of the errors in the later notes, though their warnings about the method hold for the layer too.", "The remaining notes are on the crystal's structure and ground state.", "A real form can lie above another if it is made at high pressure or temperature. DFT can also misrank two forms, as r²SCAN puts rutile above anatase, and hcp Co above bcc.", "The ground state's band edges weren't searched for again with spin–orbit coupling, so its gap with that may be too wide. The ground state's two gaps alone don't show whether spin–orbit coupling has inverted the bands.", "With spin–orbit coupling a gap in r²SCAN+rVV10 is usually too narrow, unless the bands are inverted, so it needn't be nearer the real one than the gap without."], "caution": "Some of these results are doubtful; see the notes after them.", "values": {"exfoliation_energy_meV_per_Å2": 21.0, "exfoliation_energy_meV_per_atom": 60, "layer_band_gap_eV": 0.87, "layer_gap_is_direct": null, "layer_least_direct_gap_eV": 0.89, "layer_least_direct_gap_at": "a point near k = (0.09, 0.33)", "layer_band_gap_hse06_eV": 1.13, "layer_band_gap_with_spin_orbit_eV": 0.8, "layer_ionisation_energy_eV": 5.08, "layer_electron_affinity_eV": 4.21, "layer_magnetic_order": "none", "layer_thickness_between_outermost_nuclei_Å": 7.12, "layer_strain_when_freed_percent": {"least": -0.6, "greatest": -0.4}, "layer_spacing_in_the_crystal_Å": 10.06, "shortest_contact_between_layers_Å": 3.87}, "structure": {"free_layer": {"layer_group_in_its_standard_setting": "p2_1/m11", "cell": {"a": 6.969, "b": 16.175, "gamma": 90.0}, "columns": ["element", "x", "y", "height_Å"], "atoms": [["As", 0.3111, 0.75, -2.189], ["As", 0.8296, 0.6195, -1.994], ["As", 0.8296, 0.8805, -1.994], ["As", 0.3408, 0.25, -1.89], ["As", 0.8429, 0.1302, -1.834], ["As", 0.8429, 0.3698, -1.834], ["As", 0.3437, 0.0116, -1.813], ["As", 0.3437, 0.4884, -1.813], ["As", 0.6563, 0.5116, 1.813], ["As", 0.6563, 0.9884, 1.813], ["As", 0.157, 0.6302, 1.834], ["As", 0.157, 0.8698, 1.834], ["As", 0.6592, 0.75, 1.89], ["As", 0.1704, 0.1195, 1.994], ["As", 0.1704, 0.3805, 1.994], ["As", 0.6889, 0.25, 2.189], ["Te", 0.1485, 0.6256, -3.558], ["Te", 0.1485, 0.8744, -3.558], ["Te", 0.6482, 0.75, -3.527], ["Te", 0.6839, 0.25, -3.5], ["Te", 0.1804, 0.1236, -3.491], ["Te", 0.1804, 0.3764, -3.491], ["Te", 0.6677, 0.5009, -3.489], ["Te", 0.6677, 0.9991, -3.489], ["Te", 0.0084, 0.25, -0.153], ["Te", 0.5062, 0.1265, -0.132], ["Te", 0.5062, 0.3735, -0.132], ["Te", 0.0, 0.0, 0.0], ["Te", 0.0, 0.5, 0.0], ["Te", 0.4938, 0.6265, 0.132], ["Te", 0.4938, 0.8735, 0.132], ["Te", 0.9916, 0.75, 0.153], ["Te", 0.3323, 0.0009, 3.489], ["Te", 0.3323, 0.4991, 3.489], ["Te", 0.8196, 0.6236, 3.491], ["Te", 0.8196, 0.8764, 3.491], ["Te", 0.3161, 0.75, 3.5], ["Te", 0.3518, 0.25, 3.527], ["Te", 0.8515, 0.1256, 3.558], ["Te", 0.8515, 0.3744, 3.558]], "relaxed_in": "r²SCAN+rVV10"}, "bulk_crystal": {"cell": {"a": 7.008, "b": 16.234, "c": 10.328, "beta": 103.06}, "sites": [["As", "2e", 0.386, 0.25, 0.2093], ["As", "2e", 0.6016, 0.25, 0.8171], ["As", "4f", 0.1007, 0.1293, 0.821], ["As", "4f", 0.1053, 0.6209, 0.8076], ["As", "4f", 0.4005, 0.5091, 0.177], ["Te", "2a", 0, 0, 0], ["Te", "2e", 0.208, 0.25, 0.6577], ["Te", "2e", 0.7707, 0.25, 0.3475], ["Te", "2e", 0.9923, 0.25, 0.9927], ["Te", "4f", 0.2181, 0.0007, 0.6581], ["Te", "4f", 0.2716, 0.1243, 0.3479], ["Te", "4f", 0.2895, 0.6249, 0.342], ["Te", "4f", 0.4941, 0.1256, 0.993]], "relaxed_in": "r²SCAN+rVV10", "starting_structure": "a calculated one from the Materials Project"}}, "ground_state": {"method": "r²SCAN+rVV10", "program": "dft", "energy_above_hull_meV_per_atom": 16, "magnetic_order": "none"}, "notes_on_the_results": {"notes": ["The layer's gap comes out indirect, with its valence top at a point near k = (0.05, 0.14) and its conduction bottom at a point near k = (0.09, 0.33), but by under 0.1 eV, too little for the method to settle.", "In HSE06, by the DFT code, at the same positions and without spin–orbit coupling, the layer's gap is 1.13 eV, direct or nearly so. The crystal's gap in HSE06 is 0.62 eV.", "In the DFT code's r²SCAN+rVV10, the layer's gap is 0.80 eV with spin–orbit coupling and 0.87 eV without.", "The remaining notes are on the crystal's structure and ground state.", "The crystal lies 16 meV per atom above another structure of this formula, a measured one (COD 9017478) in space group C2/m, whose strongest bonds, judged by their lengths, form chains.", "In r²SCAN+rVV10, a gap as narrow as this crystal's is often half the real one, or less."]}, "run_times": {"this_property": ["r²SCAN+rVV10 single point, 12 runs (40 atoms): from 17 s (6 k-points, cell with vacuum) to 71 s (40 k-points) on 16 vCPUs, summing to 8.1 min.", "r²SCAN+rVV10 relaxation in a fixed cell, 4 runs (40 atoms, 10 k-points, cell with vacuum): from 50 s to 66 s (both of those: 6 steps) on 16 vCPUs (AMD EPYC), summing to 3.8 min.", "r²SCAN+rVV10 single point with band energies, 12 runs (40 atoms, 10 k-points, cell with vacuum): from 50 s (bands at 20 k-points) to 2.6 min (bands at 64 k-points) on 16 vCPUs, summing to 19 min.", "HSE06 single point with band energies, 2 runs (40 atoms): 95 s (6 k-points, bands at 6 k-points) and 2.5 min (3 k-points, bands at 3 k-points, cell with vacuum) on 32 vCPUs (AMD EPYC).", "r²SCAN+rVV10+SOC single point with band energies (40 atoms, 6 k-points, bands at 15 k-points, cell with vacuum): 5.5 min on 16 vCPUs (AMD EPYC).", "Together these used 12 vCPU-hours."]}}